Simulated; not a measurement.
{"formula": "ZrTiTe", "space_group": "Pnma", "property": "electric field gradients and quadrupole couplings", "method": {"name": "r²SCAN", "program": "dft", "known_error": "In our tests on 74 crystals, 83 quadrupole couplings of various elements lay typically 10% from the measured ones, and within 25% four times in five, though small ones can be far off."}, "notes": ["The gradients are for atoms at rest. Vzz is the tensor's principal value of largest size. A coupling is the size of eQVzz/h, for the isotope's tabulated quadrupole moment Q (Stone, IAEA, INDC(NDS)-0833, 2021).", "Spin–orbit coupling is left out, which can move the gradients at and beside Te. In our tests it moved some heavy elements' by next to nothing, and Bi's in Bi₂Se₃ by over half."], "caution": "Some of these results are doubtful; see the notes after them.", "values": {"sites": {"Zr": {"Vzz_1e21_V_per_m2": -4.0, "asymmetry": 0.63, "isotope": "91Zr", "quadrupole_coupling_size_MHz": 17.0, "highest_NQR_line_MHz": 4.79}, "Ti": {"Vzz_1e21_V_per_m2": 2.72, "asymmetry": 0.91, "Vzz_axis": "at 45° to its shortest bond (to Te)", "isotope": "49Ti", "quadrupole_coupling_size_MHz": 16.3, "highest_NQR_line_MHz": 3.18}, "Te": {"Vzz_1e21_V_per_m2": 6.11, "asymmetry": 0.74}}}, "structure": {"cell": {"a": 7.211, "b": 3.835, "c": 8.796}, "sites": [["Zr", "4c", 0.0515, 0.25, 0.169], ["Ti", "4c", 0.132, 0.25, 0.5629], ["Te", "4c", 0.2525, 0.25, 0.8637]], "relaxed_in": "r²SCAN", "starting_structure": "a guess, made by putting other elements into another crystal's structure, and relaxing or resizing it with learned potentials"}, "ground_state": {"method": "r²SCAN", "program": "dft", "energy_above_hull_meV_per_atom": 0, "magnetic_order": "none"}, "notes_on_the_results": {"notes": ["At Zr and Te, a coarser mesh of k-points may change the gradient by up to a quarter, or by 0.04 × 10²¹ V/m² where it is small.", "Where the asymmetry is near 1, Vzz's sign and axis say little."]}, "run_times": {"this_property": ["r²SCAN single point with electric field gradients (12 atoms, 840 k-points): 24 s on 16 vCPUs (AMD EPYC).", "r²SCAN single point with electric field gradients (12 atoms, 360 k-points): 31 s on 4 vCPUs (AMD EPYC).", "Together these used 8.5 vCPU-minutes."]}}